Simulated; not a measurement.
{"formula": "SrAgIO6", "space_group": "P312", "property": "refractive index and optical absorption", "method": {"name": "r²SCAN by independent particles, moved to HSE06's gap, without excitons, local fields, phonons or spin–orbit coupling", "program": "dft", "known_error": "We have no test on magnets, and in our tests on 54 other crystals with direct gaps over 1.2 eV, it missed the refractive index measured below the gap by 3% on average."}, "notes": ["The onsets share the error of HSE06's gap. We have no test on such magnets, and in our tests on 44 magnetic insulators of 3d metals HSE06 missed the measured gap by 0.7 eV on average.", "The remaining notes are on the crystal's structure and ground state.", "r²SCAN can choose the wrong magnetic order, or give one to a crystal that really has none."], "caution": "Some of these results are doubtful; see the notes after them.", "structure": {"cell": {"a": 5.401, "c": 5.261}, "sites": [["Ag", "1a", 0, 0, 0], ["Sr", "1d", "1/3", "2/3", 0.5], ["I", "1e", "2/3", "1/3", 0], ["O", "6l", 0.3738, 0.0572, 0.7934]], "relaxed_in": "r²SCAN", "starting_structure": "a calculated one from the Alexandria database"}, "values": {"refractive_index_at_long_wavelengths": 2.23, "electronic_permittivity": 4.99, "refractive_index_at_589_nm": 2.66, "refractive_index_at_589_nm_by_polarisation": {"across c": 2.88, "along c": 2.15}, "birefringence_at_long_wavelengths": 0.395, "birefringence_at_589_nm": 0.735, "abbe_number": null, "onset_of_direct_absorption_at_1_per_μm_eV": 2.17, "onset_above_band_gap_eV": 0.31, "onset_of_direct_absorption_at_10_per_μm_eV": 2.48, "direct_absorption_at_589_nm_per_μm": 0.77, "efficiency_of_an_ideal_solar_cell_0.5_μm_thick_by_direct_absorption_percent": 18.2}, "ground_state": {"method": "r²SCAN", "program": "dft", "energy_above_hull_meV_per_atom": 54, "magnetic_order": "antiferromagnetic", "kind_of_order_is_decided_in_this_method": false}, "notes_on_the_results": {"notes": ["Every transition is moved up by 1.12 eV, which makes the least direct gap 1.90 eV, as in HSE06. The band gap in HSE06 is 1.86 eV, and without phonons nothing is absorbed between the two.", "The transition across r²SCAN's least direct gap is forbidden or nearly so: its Kane energy 2|p|²/m is under 0.01 eV. No transition at that point up to 3.0 eV higher has a mean Kane energy of 1 eV.", "The polarisations' onsets lie close together: their spread, from where one reaches 1 per μm to where all do, is 0.01 eV.", "Up to 9 eV, the mean ε₂, smoothed by 0.1 eV, has 5 peaks, of which the lowest in energy and the most prominent are 9.0 at 3.0 eV, 2.1 at 4.7 eV, 1.5 at 5.9 eV and 1.3 at 6.7 eV.", "Light of 589 nm lies above the direct gap, so the index there is the real part of a complex one, which we haven't tested and which can change fast with the wavelength. The mean index rises by 0.6586 from 656 to 486 nm, for an Abbe number of 2.5, which doesn't count, since the crystal absorbs at or near those wavelengths.", "Sunlight (AM1.5G) offers 18.0 mA/cm² above the band gap of 1.86 eV, of which a film 500 nm thick on a mirror, with no reflection at its front, absorbs 12.7. With only the radiative loss of a perfect absorber with that gap, a film's efficiency would be 18.2%. That is as uncertain as the absorption near the edge.", "The shift exceeds the gap that it corrects, so the strength of the absorption near the edge is uncertain. Where that absorption is strong, the index is uncertain too, even at long wavelengths. In a magnet one shift for all transitions is crude, and those within an ion's own shell, which colour many such crystals, are missing. If p, d or f levels of I form a band edge, spin–orbit coupling mixes them, which can brighten a weak or forbidden transition, though not one that parity forbids.", "The remaining notes are on the crystal's structure and ground state.", "The magnetic order is undecided, since the lowest states are too close to rank with confidence.", "The gap depends on the order: in r²SCAN and on the same k-points, another state, with a net moment of 2.0 μB per formula unit, has a gap that is 0.09 eV narrower.", "Without a U, the gap in r²SCAN of a compound with moments on an open d shell can be several times too narrow."]}, "run_times": {"this_property": ["HSE06 single point with band energies (18 atoms, 32 k-points, bands at 4 k-points, spin-polarised): 2.0 min on 16 vCPUs (Intel Xeon).", "r²SCAN single point with independent-particle optics (18 atoms, 192 k-points, 149 bands, k·p interpolation between the k-points, spin-polarised): 61 s on 16 vCPUs (Intel Xeon).", "r²SCAN single point with independent-particle optics (18 atoms, 192 k-points, 1 k-point for the optics, 34 empty bands, spin-polarised): 29 s on 16 vCPUs (Intel Xeon).", "Together these used 55 vCPU-minutes."]}}